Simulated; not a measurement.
{"formula": "Zr4SiTe5", "space_group": "C2/m", "property": "electric field gradients and quadrupole couplings", "method": {"name": "r²SCAN+rVV10", "program": "dft", "known_error": "In our tests on 74 crystals, 83 quadrupole couplings of various elements lay typically 10% from the measured ones, and within 25% four times in five, though small ones can be far off."}, "notes": ["The gradients are for atoms at rest. Vzz is the tensor's principal value of largest size. A coupling is the size of eQVzz/h, for the isotope's tabulated quadrupole moment Q (Stone, IAEA, INDC(NDS)-0833, 2021). A site's number counts its element's sites in the structure's order.", "Spin–orbit coupling is left out, which can move the gradients at and beside Te. In our tests it moved some heavy elements' by next to nothing, and Bi's in Bi₂Se₃ by over half."], "caution": "Some of these results are doubtful; see the notes after them.", "structure": {"cell": {"a": 17.491, "b": 3.915, "c": 8.102, "beta": 102.05}, "sites": [["Zr", "4i", 0.1549, 0, 0.0728], ["Zr", "4i", 0.5001, 0, 0.2263], ["Si", "2a", 0, 0, 0], ["Te", "2c", 0, 0, 0.5], ["Te", "4i", 0.3296, 0, 0.1864], ["Te", "4i", 0.3331, 0, 0.6622]], "relaxed_in": "r²SCAN+rVV10", "starting_structure": "a calculated one from the Alexandria database"}, "values": {"sites": {"Zr1": {"Vzz_1e21_V_per_m2": -3.33, "asymmetry": 0.36, "Vzz_axis": "at 79° to its shortest bond (to Si)", "isotope": "91Zr", "quadrupole_coupling_size_MHz": 14.2, "highest_NQR_line_MHz": 4.15}, "Zr2": {"Vzz_1e21_V_per_m2": -1.3, "asymmetry": 0.43, "Vzz_axis": "at 68° to its shortest bond (to Si)", "isotope": "91Zr", "quadrupole_coupling_size_MHz": 5.53, "highest_NQR_line_MHz": 1.6}, "Si": {"Vzz_1e21_V_per_m2": -0.62, "asymmetry": 0.01}, "Te1": {"Vzz_1e21_V_per_m2": -17.5, "asymmetry": 0.13}, "Te2": {"Vzz_1e21_V_per_m2": 6.35, "asymmetry": 0.29}, "Te3": {"Vzz_1e21_V_per_m2": -2.73, "asymmetry": 0.07}}}, "ground_state": {"method": "r²SCAN+rVV10", "program": "dft", "energy_above_hull_meV_per_atom": 50, "magnetic_order": "none"}, "notes_on_the_results": {"notes": ["At Zr2, a coarser mesh of k-points changes the gradient by 15%.", "At Si, Te1, Te2 and Te3, a coarser mesh of k-points may change the gradient by up to a quarter, or by 0.04 × 10²¹ V/m² where it is small."]}, "run_times": {"this_property": ["r²SCAN+rVV10 single point with electric field gradients, 2 runs (10 atoms): 26 s (756 k-points) and 42 s (1,536 k-points) on 16 vCPUs (AMD EPYC)."]}}